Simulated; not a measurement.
{"formula": "KNa3Al4Si4O16", "space_group": "P6_3", "property": "electric field gradients and quadrupole couplings", "method": {"name": "r²SCAN", "program": "dft", "known_error": "In our tests on 74 crystals, 83 quadrupole couplings of various elements lay typically 10% from the measured ones, and within 25% four times in five, though small ones can be far off."}, "notes": ["The gradients are for atoms at rest. Vzz is the tensor's principal value of largest size. A coupling is the size of eQVzz/h, for the isotope's tabulated quadrupole moment Q (Stone, IAEA, INDC(NDS)-0833, 2021). A site's number counts its element's sites in the structure's order.", "The remaining notes are on the crystal's structure and ground state.", "The gap in r²SCAN is typically 20 to 30% too narrow, by our tests."], "values": {"sites": {"K": {"Vzz_1e21_V_per_m2": 2.1, "asymmetry": 0.0, "isotope": "39K", "quadrupole_coupling_size_MHz": 3.06, "highest_NQR_line_MHz": 1.53}, "Na": {"Vzz_1e21_V_per_m2": 0.94, "asymmetry": 0.16, "isotope": "23Na", "quadrupole_coupling_size_MHz": 2.36, "highest_NQR_line_MHz": 1.18}, "Al1": {"Vzz_1e21_V_per_m2": 0.104, "asymmetry": 0.0, "Vzz_axis": "along c (towards a neighbouring O)", "isotope": "27Al", "quadrupole_coupling_size_MHz": 0.37, "highest_NQR_line_MHz": 0.111}, "Al2": {"Vzz_1e21_V_per_m2": -0.37, "asymmetry": 0.67, "Vzz_axis": "at 23° to its shortest bond (to O)", "isotope": "27Al", "quadrupole_coupling_size_MHz": 1.3, "highest_NQR_line_MHz": 0.364}, "Si1": {"Vzz_1e21_V_per_m2": 0.036, "asymmetry": 0.0}, "Si2": {"Vzz_1e21_V_per_m2": -0.44, "asymmetry": 0.74}, "O1": {"Vzz_1e21_V_per_m2": 6.47, "asymmetry": 0.0, "isotope": "17O", "quadrupole_coupling_size_MHz": 4.01, "highest_NQR_line_MHz": 1.2}, "O2": {"Vzz_1e21_V_per_m2": 5.77, "asymmetry": 0.14, "isotope": "17O", "quadrupole_coupling_size_MHz": 3.57, "highest_NQR_line_MHz": 1.07}, "O3": {"Vzz_1e21_V_per_m2": 5.94, "asymmetry": 0.06, "isotope": "17O", "quadrupole_coupling_size_MHz": 3.68, "highest_NQR_line_MHz": 1.1}, "O4": {"Vzz_1e21_V_per_m2": 5.99, "asymmetry": 0.16, "isotope": "17O", "quadrupole_coupling_size_MHz": 3.71, "highest_NQR_line_MHz": 1.11}, "O5": {"Vzz_1e21_V_per_m2": 5.82, "asymmetry": 0.05, "isotope": "17O", "quadrupole_coupling_size_MHz": 3.6, "highest_NQR_line_MHz": 1.08}, "O6": {"Vzz_1e21_V_per_m2": 5.77, "asymmetry": 0.13, "isotope": "17O", "quadrupole_coupling_size_MHz": 3.57, "highest_NQR_line_MHz": 1.07}}}, "structure": {"cell": {"a": 9.956, "c": 8.391}, "sites": [["K", "2a", 0, 0, 0.0027], ["Na", "6c", 0.0046, 0.4472, 0.4961], ["Al", "2b", "1/3", "2/3", 0.2979], ["Al", "6c", 0.0881, 0.3313, 0.8092], ["Si", "2b", "1/3", "2/3", 0.6951], ["Si", "6c", 0.0888, 0.3322, 0.1806], ["O", "2b", "1/3", "2/3", 0.5034], ["O", "6c", 0.0149, 0.309, 0.0029], ["O", "6c", 0.0443, 0.7794, 0.8066], ["O", "6c", 0.0617, 0.7772, 0.1752], ["O", "6c", 0.1575, 0.5112, 0.2335], ["O", "6c", 0.1687, 0.5256, 0.7578]], "relaxed_in": "r²SCAN", "starting_structure": "a calculated one from the Materials Project"}, "ground_state": {"method": "r²SCAN", "program": "dft", "energy_above_hull_meV_per_atom": 0, "magnetic_order": "none"}, "notes_on_the_results": {"notes": ["By Löwdin's projections, Al1's p orbital along the axis of Vzz holds 0.40 electrons, and the two across it 0.40 each on average; Al2's p orbital along the axis of Vzz holds 0.42 electrons, and the two across it 0.40 each on average. These counts move charge from anions to cations, so they compare only between sites with like neighbours, and to about 0.03 electron. In our tests an imbalance of under 0.2 electron followed the gradient poorly."]}, "run_times": {"this_property": ["r²SCAN single point with electric field gradients (56 atoms, 80 k-points): 15 s on 16 vCPUs (AMD EPYC).", "r²SCAN single point (56 atoms, 80 k-points): 28 s on 16 vCPUs (AMD EPYC).", "Together these used 11 vCPU-minutes."]}}